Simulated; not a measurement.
{"formula": "ScZn2In", "space_group": "Cmcm", "property": "plasma frequency and Fermi velocity", "method": {"name": "r²SCAN", "program": "The DFT code and BoltzTraP2 26.3.1", "known_error": "In our tests on 28 metals, its plasma frequencies missed the measured ones by 13% in the median and were mostly too high, most of all in the magnets Fe and FeSn, at 1.7 and 2.6 times the measured."}, "notes": ["BoltzTraP2 interpolated the bands from 600 irreducible k-points. The sums over the Fermi surface are at 300 K, without spin–orbit coupling. The plasma frequency is Drude's, unscreened. All electrons are taken to have one mean free path λ, which isn't calculated. Correlations that make electrons heavier are left out."], "structure": {"cell": {"a": 6.017, "b": 10.604, "c": 4.556}, "sites": [["Sc", "4c", 0, 0.1683, 0.25], ["Zn", "8g", 0.2331, 0.9232, 0.25], ["In", "4c", 0, 0.6533, 0.25]], "relaxed_in": "r²SCAN", "starting_structure": "a calculated one from the Open Quantum Materials Database"}, "values": {"plasma_frequency_eV": 4.81, "rms_fermi_velocity_1e5_m_per_s": 6.19, "resistivity_times_mean_free_path_1e-16_ohm_m2": 14.1, "lowest_plasma_frequency_eV": 4.77, "highest_plasma_frequency_eV": 4.86, "resistivity_times_mean_free_path_along_best_axis_1e-16_ohm_m2": 13.1, "resistivity_times_mean_free_path_along_worst_axis_1e-16_ohm_m2": 14.8}, "ground_state": {"method": "r²SCAN", "program": "dft", "energy_above_hull_meV_per_atom": 56, "magnetic_order": "none"}, "notes_on_the_results": {"notes": ["The plasma frequency is 4.86 eV along a, 4.80 along c and 4.77 along b, with a root mean square of 4.81. On their own k-mesh, these sums have 0.42 states per eV and atom at the Fermi level.", "The resistivity times λ is 13.1 × 10⁻¹⁶ Ω m² along c, 14.5 along a and 14.8 along b, with a harmonic mean of 14.1."]}, "run_times": {"this_property": ["r²SCAN single point with band energies (8 atoms, 336 k-points, bands at 92 k-points): 14 s on 4 vCPUs (AMD EPYC).", "r²SCAN single point with band energies, 4 runs (8 atoms, 336 k-points): from 8 s (bands at 234 k-points) to 14 s (bands at 320 k-points) on 16 vCPUs (AMD EPYC), summing to 45 s.", "BoltzTraP2, band interpolation and Boltzmann transport, 3 runs (8 atoms, 5 bands): from 11 s (92 irreducible k-points) to 12 s (600 irreducible k-points) on 4 vCPUs (Intel Xeon), summing to 35 s.", "Together these used 15 vCPU-minutes."]}}